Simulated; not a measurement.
{"formula": "Cu3Ag", "space_group": "P2_1/m", "property": "orbital make-up of the electronic states", "method": {"name": "r²SCAN, with Löwdin's projections of the states", "program": "our DFT code", "known_error": "In our tests on 61 crystals, our DFT code and VASP agreed within 0.05 eV on a centre and 1 point on a share nine times in ten, but another choice of orbitals often changes a share by 10 to 60% of itself, and typically moves a centre by 0.1 eV, or by 0.3 for an early metal's d and 0.7 for a metal's p."}, "notes": ["Our DFT code projects the states on free atoms' orbitals, made orthogonal by Löwdin's method, and our own script averages over energy, so counts and shares are approximate.", "A shell's centre is the mean energy of the middle 80% of its filled states, over all its element's atoms, and its marks are the means around their 10% and 90% points. Its count includes its share of the bonds, so a formally empty shell has one too.", "Energies are from the Fermi level, and states are counted down to −12 eV. A shell may have gaps between its marks, so its centre is a mean and needn't be a level. Weight in a distant band can pull a mark far out, and the centre too.", "Densities of states are of both spins, and are converged to about 5%, except beside narrow peaks and in dips. Those at the Fermi level are averaged over about 0.1 eV, so beside a steep edge they take in its tail."], "caution": "Some of these results are doubtful; see the notes after them.", "structure": {"cell": {"a": 6.933, "b": 2.719, "c": 6.861, "beta": 126.67}, "sites": [["Cu", "2e", 0.0216, 0.25, 0.1623], ["Cu", "2e", 0.3357, 0.25, 0.9762], ["Cu", "2e", 0.6141, 0.25, 0.6937], ["Ag", "2e", 0.7809, 0.25, 0.4178]], "relaxed_in": "r²SCAN", "starting_structure": "a calculated one from the Open Quantum Materials Database"}, "values": {"filled_shells": {"Cu 3d": {"electrons_per_atom": 9.8, "centre_eV": -2.85, "lower_mark_eV": -4.4, "upper_mark_eV": -1.8}, "Ag 4d": {"electrons_per_atom": 9.8, "centre_eV": -5.11, "lower_mark_eV": -6.3, "upper_mark_eV": -3.1}}, "states_at_the_fermi_level_per_eV_per_atom": 0.3, "mean_states_per_eV_per_atom_in_ranges_from_the_fermi_level": {"−1.5 to 0 eV": 0.32, "−0.3 to 0 eV": 0.29, "0 to 0.3 eV": 0.29, "0 to 1.5 eV": 0.27}, "shares_at_the_fermi_level_percent": {"Cu 3d": 24, "Ag 4d": 4, "the rest": 72}, "states_at_the_fermi_level_per_eV_per_atom_of_its_element": {"Cu 3d": 0.098, "Ag 4d": 0.049}}, "ground_state": {"method": "r²SCAN", "program": "our DFT code", "energy_above_hull_meV_per_atom": 85, "magnetic_order": "none"}, "notes_on_the_results": {"notes": ["Within 1.5 eV of the Fermi level the density of states, per eV and atom and averaged over about 0.1 eV, is highest (0.57) at the lower end of that range. Within 1.5 eV of the Fermi level it is lowest (0.24) at +1.35 eV.", "The rest of the states lies in shells that aren't named, such as most elements' outer s, or in no orbital, as between the atoms. At the Fermi level it is so large that the named shells are a poor description. Most metals' empty p shells aren't projected on, so their neighbours' counts and shares take in part of that weight.", "The remaining notes are on the crystal's structure and ground state.", "The crystal's relaxation moved far from the starting structure.", "Another structure of this formula, one from OQMD in space group P4/nmm, lies 27 meV per atom below the crystal."]}, "run_times": {"this_property": ["Our DFT code, r²SCAN single point with density of states (8 atoms, 546 k-points, 3,168-point k-mesh for the density of states): 66 s on 16 vCPUs (Intel Xeon)."]}}